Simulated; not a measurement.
{"material": "amorphous Sn₇₇Ge₂₃ oxide", "nominal_atomic_percent": {"Ge": 7.67, "O": 66.67, "Sn": 25.67}, "how_its_cells_were_made": "The learned potential PET-MAD-S 1.6 cooled 6 melts of about 102 atoms (starting temperature 3400 to 3600 K) at 74 to 80 K/ps, with its pressure corrected to DFT's, to 45% of their starting temperature, and then to 300 K in a few ps. VASP, in r²SCAN+rVV10 without spin, then relaxed each glass's atoms and volume at 0 K. Springs kept the hot anions from pairing. So fast a quench leaves more disorder than a real glass has, and the composition may really crystallise or unmix.", "cell": "Number 4 of 6. One cell's values scatter about the glass's.", "atoms_in_the_cell": {"Ge": 8, "O": 68, "Sn": 26}, "structure": {"method": "A learned potential's quench, last relaxed in r²SCAN+rVV10 by our DFT code.", "cubic_cell_side_angstrom": 10.948, "positions_angstrom": {"Ge": [[6.05, 9.08, 2.79], [1.39, 2.55, 10.03], [2.19, 5.67, 10.64], [10.13, 9.32, 2.32], [3.09, 5.42, 4.96], [7.28, 5.69, 6.0], [0.97, 10.23, 9.38], [0.74, 3.69, 3.91]], "O": [[10.36, 7.72, 6.2], [4.74, 9.77, 9.78], [5.86, 4.94, 5.39], [0.46, 1.62, 0.33], [9.37, 5.46, 0.44], [8.41, 0.39, 9.68], [4.96, 5.44, 8.99], [0.88, 6.51, 0.37], [8.97, 6.3, 2.89], [0.63, 0.99, 8.9], [3.07, 1.52, 1.05], [7.39, 5.35, 7.71], [1.64, 2.36, 3.09], [10.39, 9.45, 8.92], [10.7, 2.78, 5.2], [6.29, 1.19, 0.9], [0.39, 7.27, 3.48], [1.35, 3.23, 7.23], [0.87, 9.86, 2.69], [1.3, 4.94, 5.19], [3.45, 4.99, 6.67], [8.61, 2.2, 0.67], [3.59, 5.35, 0.87], [3.0, 7.25, 9.92], [2.03, 9.49, 8.21], [5.25, 7.75, 7.65], [9.87, 7.99, 1.22], [2.15, 9.43, 5.19], [10.2, 4.08, 3.03], [9.3, 9.17, 3.84], [4.89, 2.95, 2.19], [3.96, 2.24, 5.41], [5.4, 9.22, 4.41], [1.55, 4.9, 2.71], [5.64, 1.08, 3.89], [7.5, 9.15, 0.27], [4.9, 9.82, 1.65], [10.22, 5.82, 7.97], [7.31, 2.44, 5.45], [10.85, 3.45, 9.47], [2.2, 5.17, 8.92], [7.16, 3.52, 3.13], [5.3, 2.57, 7.6], [7.42, 9.16, 8.06], [8.82, 5.16, 5.29], [5.72, 3.6, 10.53], [2.94, 7.98, 1.8], [7.46, 7.42, 5.62], [2.95, 2.35, 9.27], [2.21, 0.92, 6.55], [6.84, 5.26, 1.2], [1.8, 3.88, 0.25], [4.82, 10.5, 6.61], [7.6, 6.82, 10.01], [1.82, 10.09, 0.0], [9.36, 1.59, 7.63], [7.31, 10.35, 2.7], [6.68, 7.53, 2.54], [3.81, 4.31, 3.83], [9.06, 1.43, 3.57], [3.15, 0.12, 3.27], [9.85, 10.75, 1.37], [3.34, 7.05, 4.55], [10.61, 10.54, 6.45], [1.87, 7.04, 7.05], [8.13, 3.64, 9.36], [5.33, 7.56, 0.12], [7.74, 10.37, 6.0]], "Sn": [[2.98, 3.62, 1.93], [0.91, 8.88, 6.7], [6.91, 3.18, 1.18], [7.55, 0.56, 4.41], [5.33, 5.61, 0.01], [6.25, 3.89, 8.57], [1.41, 0.62, 1.76], [8.82, 3.3, 4.3], [9.43, 2.1, 9.73], [8.03, 7.04, 1.15], [9.39, 7.31, 4.57], [0.97, 5.19, 7.3], [8.96, 10.47, 7.8], [7.98, 0.1, 0.76], [2.14, 8.3, 3.51], [3.32, 2.58, 7.32], [3.62, 6.64, 8.04], [6.15, 9.03, 6.32], [4.69, 0.85, 2.06], [5.54, 3.16, 4.44], [0.28, 1.52, 6.77], [6.35, 8.59, 9.64], [10.78, 5.92, 1.94], [9.02, 5.47, 9.41], [3.58, 0.13, 5.23], [3.6, 8.84, 0.16]]}}, "density": {"method": "The volume that VASP's r²SCAN+rVV10 gave after the learned potential's quench.", "known_error": "It was 4% from the measured density (root mean square) in 45 oxide glasses and dense films.", "g_per_cm3": 6.02}, "thermal_conductivity": {"method": "Calculated by the harmonic theory of Allen and Feldman, in r²SCAN+rVV10 without spin, by our plane-wave PAW DFT code. That relaxed the cell's atoms again at its volume, to 0.003 eV/Å, and found its force constants by perturbation theory, at 500 eV and Γ. They were interpolated to 4×4×4 wavevectors, with the long-ranged forces of the Born charges. A mode's diffusivity sums its couplings to the others by the heat flux, and we gave that sum's delta function a Gaussian's standard deviation of 1.1 meV, which is four spacings of the lower half of the modes. The modes have Bose–Einstein statistics, and the structure is frozen at every temperature. Anharmonicity, the long free paths of sound waves, any electrons' heat and a film's interfaces are left out.", "known_error": "It usually reads low, and it failed its check on films. For about 55 bulk oxide glasses at room temperature, it gave a median 0.8 of the measured value, and 0.65 to 1.1 for eight in ten. About a quarter of those were measured as diffusivities, which we multiplied by our own heat capacities. For 19 oxide and nitride films the median was 0.8 too, but that range was 0.5 to 1.6, and it predicted the changes between one laboratory's films no better than assuming none. In–Zn and In–Ga–Zn oxides read 0.45 to 0.75, and no oxide of Hf or Zr could be checked. Other temperatures are nearly unchecked, and the cold values can be much lower still, as Si₃N₄'s was at 100 K.", "at_300_k_w_per_m_k": 0.727, "along_x_y_and_z_at_300_k_w_per_m_k": [0.74, 0.717, 0.723], "by_temperature_w_per_m_k": {"100 K": 0.399, "150 K": 0.528, "200 K": 0.618, "250 K": 0.681, "300 K": 0.727, "400 K": 0.783, "500 K": 0.815, "600 K": 0.834}}, "dielectric_response": {"method": "Perturbation theory in r²SCAN+rVV10 by our DFT code, on a shifted 2×2×2 mesh, with the ions' part from the harmonic modes at Γ. One soft mode can dominate that part in a cell.", "known_error": "These weren't themselves checked against measurements. In 356 oxide cells both constants were a median 2% above those of a method in VASP, whose static constant erred by about 25% against measured oxides. That one was 1.6 to 1.8 times too high for five of nine films with much La or Zr, and only 0.4 to 0.6 of the four highest measured constants, those of Nb₂O₅, SrTa₂O₆, LaLuO₃ and a bismuth borate.", "electronic_dielectric_constant": 4.03, "static_dielectric_constant": 14.1, "mean_born_charges_e": {"Ge": 3.48, "O": -1.99, "Sn": 4.13}}, "run_times": ["r²SCAN+rVV10 relaxation, perturbation theory with a field and Allen–Feldman sums in our DFT code (102 atoms): 844 s on 16 vCPUs (AMD EPYC)."]}